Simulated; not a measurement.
{"formula": "SrSb2Te4", "space_group": "Cmcm", "property": "spin–orbit splittings at the band edges", "method": {"name": "r²SCAN with spin–orbit coupling", "program": "dft", "known_error": "In our tests on 11 semiconductors with no atom heavier than tellurium, r²SCAN's split-off energies were typically 5% under the measured ones (in Carrier and Wei, arXiv:cond-mat/0403409), while its gaps are usually too narrow, and its spin splittings have had only one test against measurement (Sakano et al., arXiv:1205.3005)."}, "notes": ["The bands, and so the gap, were made self-consistent with spin–orbit coupling, with no atom moved.", "The remaining notes are on the crystal's structure and ground state.", "Without spin–orbit coupling, a narrow gap in r²SCAN+rVV10 of a compound of Sb, Te, Hg or Tl can be too wide as well as too narrow.", "With spin–orbit coupling a gap in r²SCAN+rVV10 is usually too narrow, so it needn't be nearer the real one than the gap without."], "structure": {"cell": {"a": 4.39, "b": 14.33, "c": 15.15}, "sites": [["Sr", "4c", 0, 0.1103, 0.25], ["Sb", "8f", 0, 0.3655, 0.0685], ["Te", "4a", 0, 0, 0], ["Te", "4c", 0, 0.4453, 0.25], ["Te", "8f", 0, 0.2728, 0.615]], "relaxed_in": "r²SCAN+rVV10", "starting_structure": "a calculated one from the Alexandria database"}, "values": {"r²SCAN_gap_without_the_coupling_eV": 0.35, "r²SCAN_gap_with_the_coupling_eV": 0.0}, "ground_state": {"method": "r²SCAN+rVV10", "program": "dft", "energy_above_hull_meV_per_atom": 84, "magnetic_order": "none"}, "notes_on_the_results": {"notes": ["With the coupling any gap is under 0.05 eV in this functional, so there are no band edges to tell of.", "HSE06 with the coupling keeps a gap, of 0.09 eV."]}, "run_times": {"this_property": ["r²SCAN single point, 2 runs (14 atoms): 13 s (24 k-points) and 25 s (80 k-points) on 4 vCPUs (AMD EPYC).", "r²SCAN single point with band energies (14 atoms, 48 k-points, bands at 70 k-points): 16 s on 16 vCPUs (AMD EPYC).", "r²SCAN single point with band energies, 2 runs (14 atoms, 48 k-points): 18 s (bands at 4 k-points) and 26 s (bands at 15 k-points) on 4 vCPUs (AMD EPYC).", "r²SCAN+SOC single point with band energies (14 atoms, 40 k-points, with a search for the band edges over many further k-points): 21 s on 16 vCPUs (AMD EPYC).", "Together these used 15 vCPU-minutes."]}}